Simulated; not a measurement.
{"material": "amorphous Si₆₁Al₃₉ oxynitride with 54% N", "family": "silicate glasses and oxynitrides", "design": {"base": "Si", "second": "Al", "second_percent": 39, "third": null, "third_percent": 0, "fourth": null, "fourth_percent": 0, "nitrogen": 54}, "nominal_atomic_percent": {"Al": 16.11, "N": 31.7, "O": 27.0, "Si": 25.19}, "method": "One cell of this glass, which learned potentials quenched from the melt and DFT then relaxed. One cell's values scatter about the glass's. Springs kept the hot anions from pairing. So fast a quench leaves more disorder than a real glass has, and the composition may really crystallise or unmix. VASP then calculated the cells in r²SCAN+rVV10 at one k-point, without spin. A cell counts as relaxed if no force is over 0.15 eV/Å. A learned potential proposes how the ions follow a strain or a field, and directions in which it slides are pinned. That can leave one cell's modulus a fifth too high. The moduli are Voigt's averages, an upper bound. Neighbours are counted within 1.32 times the cation's usual distance to its three nearest anions, and their means are over the cations. The mean bond length averages each kind of bond's median. The formation energy is from the elements' crystals and molecules, whose runs had their own cutoff and k-meshes, with no correction. The electrons' responses are plain r²SCAN's. The spectrum is of independent electrons on a finer mesh, with the empty bands raised by HSE06's shift. Tauc's line is fitted where α is 30,000 to 200,000 per cm, and no gap is given where it ends well below the cells' lowest transitions. The index is at 633 nm, from ε∞ in a finite field, with that spectrum's dispersion.", "check_against_measurements": {"summary": "Against measurements on dense films and bulk glasses of oxides and oxynitrides, this method's mean error, and its root-mean-square error in a change, were: density 1% low and 5% (45 cases); Young's modulus 18% low and 21% (29 cases); index 1% high and 3% (34 cases); dielectric constant κ 3% low and 37% (76 cases); Tauc gap 13% low and 23% (31 cases, and 1 with no value). Over amorphous materials of all sorts, they were 1% high and 2% for 50 bond lengths, and 1% high and 13% for 53 coordination numbers. No formation energy or thermal conductivity was compared.", "properties": {"density": {"bar": "met", "least_change_taken_as_resolved": "12%"}, "Young's modulus": {"bar": "missed, with an error in a change of 21% (23% among films), against a bar of 11% and 64% for predicting no change", "least_change_taken_as_resolved": "26%"}, "refractive index": {"bar": "missed, with an error in a change of 4.1% among films, against a bar of 3.5% and 19% for predicting no change", "least_change_taken_as_resolved": "7%"}, "dielectric constant κ": {"bar": "missed, with an error in a change of 37% (45% among films), against a bar of 15% and 90% for predicting no change", "least_change_taken_as_resolved": "45%"}, "Tauc gap": {"bar": "missed, with an error in a change of 23%, against a bar of 9% and 39% for predicting no change", "least_change_taken_as_resolved": "26%"}, "mean bond length": {"bar": "missed, with an error in a change of 2.7% among films, against a bar of 2% and 22% for predicting no change", "least_change_taken_as_resolved": "4%"}, "mean coordination number": {"bar": "missed, with an error in a change of 13% (15% among films), against a bar of 10% and 69% for predicting no change", "least_change_taken_as_resolved": "17%"}}}, "atoms_in_the_cell": {"Al": 17, "N": 33, "O": 28, "Si": 26}, "density_g_per_cm3": 2.905, "youngs_modulus_gpa": 181.58, "mean_coordination": 4.116, "mean_bond_length_angstrom": 1.767, "formation_energy_ev_per_atom": -1.959, "bulk_modulus_gpa": 123.842, "shear_modulus_gpa": 72.307, "failures": [], "structure_from_the_learned_potential": {"cubic_cell_side_angstrom": 10.633, "positions_angstrom": {"Al": [[2.656, 3.679, 7.871], [10.088, 0.218, 8.793], [6.984, 5.115, 2.337], [8.209, 8.684, 9.152], [2.188, 8.853, 2.113], [9.491, 1.707, 0.859], [2.775, 2.585, 5.144], [9.144, 7.184, 0.541], [4.793, 10.331, 6.209], [1.67, 9.087, 7.006], [6.369, 7.788, 6.966], [0.026, 3.193, 9.513], [9.182, 6.409, 8.293], [6.768, 0.812, 8.638], [4.065, 7.204, 2.998], [7.818, 4.089, 0.043], [6.125, 2.427, 2.557]], "N": [[10.579, 1.424, 2.292], [1.624, 2.781, 6.595], [1.933, 3.189, 9.534], [1.944, 8.35, 0.36], [9.727, 3.535, 8.004], [4.365, 2.888, 0.116], [8.36, 5.588, 1.161], [8.323, 10.455, 8.865], [3.792, 9.205, 3.142], [4.477, 3.461, 5.352], [7.092, 7.541, 10.31], [9.621, 3.521, 0.31], [6.471, 9.336, 1.908], [7.163, 3.549, 6.627], [8.156, 7.755, 7.413], [7.079, 4.918, 4.362], [1.274, 9.79, 3.358], [2.012, 2.718, 1.296], [9.666, 3.494, 5.319], [7.071, 2.787, 9.251], [4.552, 3.47, 8.05], [7.163, 2.199, 4.198], [7.906, 5.273, 8.873], [10.414, 9.189, 6.325], [0.103, 1.326, 10.075], [0.189, 6.207, 0.806], [5.37, 6.854, 8.286], [5.496, 9.308, 7.503], [5.849, 1.257, 6.731], [10.509, 4.22, 2.75], [5.685, 10.435, 4.538], [5.03, 1.004, 1.982], [2.836, 0.372, 10.517]], "O": [[8.094, 0.742, 1.14], [10.352, 6.536, 6.954], [6.28, 7.419, 5.315], [3.073, 8.799, 8.51], [1.997, 5.29, 7.67], [4.827, 8.816, 10.268], [2.94, 9.926, 5.897], [1.041, 5.456, 5.081], [2.022, 7.543, 6.329], [10.144, 1.135, 7.161], [7.004, 6.848, 2.871], [9.012, 8.886, 0.909], [8.112, 0.072, 5.799], [9.633, 7.581, 9.484], [7.207, 3.392, 1.563], [9.042, 9.978, 3.168], [5.456, 0.702, 9.781], [4.324, 6.003, 4.21], [2.789, 5.396, 0.433], [1.007, 9.83, 8.651], [8.88, 7.168, 4.85], [5.872, 4.908, 10.247], [5.267, 4.074, 2.769], [2.333, 7.046, 2.43], [10.481, 0.788, 4.797], [3.066, 1.124, 4.26], [1.529, 3.167, 4.0], [4.925, 7.095, 1.493]], "Si": [[5.417, 3.426, 9.512], [0.869, 2.789, 2.502], [1.79, 6.663, 0.872], [4.482, 1.124, 0.348], [5.465, 2.967, 6.69], [1.714, 1.659, 10.533], [5.283, 10.172, 2.892], [9.903, 4.896, 1.337], [2.703, 10.202, 4.217], [6.8, 0.875, 5.215], [9.406, 7.83, 6.249], [7.88, 3.523, 5.057], [6.473, 6.204, 9.378], [1.333, 6.149, 6.525], [7.356, 6.693, 4.406], [4.705, 8.409, 8.685], [7.991, 3.732, 8.086], [8.115, 9.892, 1.787], [10.551, 2.767, 6.696], [5.882, 8.175, 0.761], [10.487, 0.107, 3.316], [5.133, 4.629, 4.296], [9.702, 0.037, 5.978], [2.889, 3.787, 0.282], [2.244, 9.486, 9.796], [0.248, 4.259, 4.381]]}}, "structure_relaxed_by_dft": {"cubic_cell_side_angstrom": 10.626, "positions_angstrom": {"Al": [[2.66, 3.684, 7.865], [10.082, 0.215, 8.787], [6.969, 5.108, 2.329], [8.192, 8.677, 9.135], [2.17, 8.835, 2.116], [9.492, 1.698, 0.853], [2.778, 2.579, 5.137], [9.123, 7.177, 0.539], [4.797, 10.317, 6.207], [1.682, 9.089, 7.007], [6.354, 7.778, 6.962], [0.033, 3.196, 9.507], [9.189, 6.407, 8.292], [6.757, 0.799, 8.617], [4.046, 7.197, 2.996], [7.807, 4.077, 0.047], [6.112, 2.425, 2.555]], "N": [[10.578, 1.42, 2.29], [1.635, 2.768, 6.598], [1.938, 3.186, 9.526], [1.934, 8.343, 0.361], [9.732, 3.549, 7.996], [4.365, 2.888, 0.119], [8.346, 5.579, 1.158], [8.318, 10.446, 8.853], [3.782, 9.191, 3.138], [4.476, 3.457, 5.35], [7.098, 7.532, 10.314], [9.614, 3.507, 0.31], [6.468, 9.327, 1.908], [7.163, 3.548, 6.622], [8.147, 7.738, 7.403], [7.062, 4.918, 4.362], [1.26, 9.771, 3.367], [2.013, 2.723, 1.298], [9.66, 3.497, 5.312], [7.07, 2.783, 9.239], [4.552, 3.464, 8.045], [7.147, 2.201, 4.195], [7.904, 5.274, 8.87], [10.408, 9.184, 6.324], [0.106, 1.331, 10.064], [0.178, 6.195, 0.792], [5.366, 6.844, 8.288], [5.492, 9.305, 7.513], [5.853, 1.253, 6.729], [10.503, 4.217, 2.745], [5.678, 10.425, 4.536], [5.026, 1.001, 1.984], [2.839, 0.372, 10.507]], "O": [[8.093, 0.741, 1.146], [10.354, 6.54, 6.952], [6.276, 7.421, 5.31], [3.066, 8.78, 8.508], [1.999, 5.294, 7.663], [4.823, 8.803, 10.27], [2.946, 9.936, 5.898], [1.043, 5.468, 5.072], [2.035, 7.554, 6.312], [10.132, 1.143, 7.166], [7.006, 6.847, 2.859], [9.02, 8.871, 0.94], [8.113, 0.087, 5.788], [9.622, 7.585, 9.482], [7.197, 3.389, 1.569], [9.021, 9.992, 3.188], [5.45, 0.708, 9.766], [4.314, 6.002, 4.211], [2.787, 5.397, 0.416], [1.013, 9.84, 8.641], [8.878, 7.154, 4.839], [5.878, 4.895, 10.239], [5.257, 4.074, 2.765], [2.32, 7.03, 2.426], [10.485, 0.799, 4.805], [3.051, 1.128, 4.235], [1.537, 3.179, 4.0], [4.919, 7.084, 1.5]], "Si": [[5.419, 3.411, 9.505], [0.876, 2.785, 2.506], [1.776, 6.656, 0.862], [4.483, 1.126, 0.349], [5.467, 2.962, 6.685], [1.715, 1.658, 10.527], [5.277, 10.162, 2.892], [9.888, 4.887, 1.331], [2.697, 10.196, 4.209], [6.795, 0.873, 5.204], [9.394, 7.83, 6.239], [7.874, 3.519, 5.052], [6.472, 6.197, 9.376], [1.34, 6.16, 6.515], [7.347, 6.69, 4.396], [4.699, 8.397, 8.685], [7.994, 3.733, 8.081], [8.11, 9.883, 1.798], [10.552, 2.769, 6.689], [5.883, 8.161, 0.768], [10.477, 0.113, 3.324], [5.126, 4.627, 4.297], [9.7, 0.042, 5.981], [2.891, 3.786, 0.279], [2.243, 9.481, 9.795], [0.249, 4.267, 4.374]]}}, "run_times": ["melt and quench on the learned potential PET-MAD-S 1.6 (with VASP's single points, to correct its pressure), 6 runs (99 to 104 atoms): 3,197 to 7,236 s each on 4 vCPUs (AMD EPYC, Intel Xeon).", "r²SCAN+rVV10 relaxation in VASP, 6 runs (99 to 104 atoms): 175 to 332 s each on 16 vCPUs (AMD EPYC, Intel Xeon).", "r²SCAN response to a field in VASP, 4 runs (99 to 104 atoms): 407 to 965 s each on 16 vCPUs (AMD EPYC, Intel Xeon).", "r²SCAN+rVV10 force constants in VASP, 4 runs (99 to 104 atoms): 451 to 837 s each on 16 vCPUs (AMD EPYC).", "r²SCAN+rVV10 elastic constants in VASP, 6 runs (99 to 104 atoms): 458 to 813 s each on 16 vCPUs (AMD EPYC, Intel Xeon).", "HSE06 levels in VASP, 4 runs (99 to 104 atoms): 74 to 131 s each on 16 vCPUs (AMD EPYC, Intel Xeon).", "r²SCAN optical spectrum in VASP, 4 runs (99 to 104 atoms): 268 to 602 s each on 16 vCPUs (AMD EPYC, Intel Xeon)."]}